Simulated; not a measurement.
{"formula": "Ag2CoScF7", "space_group": "Imma", "property": "pair of antisites", "of": {"defect": "two of Ag, Co and Sc on each other's sites", "charge": 0}, "method": {"name": "r²SCAN+U (U = 2.3 eV on Co) supercell, relaxed in a fixed cell", "program": "dft", "known_error": "It wasn't checked against measurement; in our tests larger cells changed it by up to 0.52 eV, and may change it by more where the two atoms aren't neighbours or leave their sites."}, "notes": ["Only the neutral defect was calculated, though in a crystal with a gap a charged one may cost less.", "The remaining notes are on the crystal's structure and ground state.", "In our tests on five chlorides and bromides, the gap in r²SCAN with a U was up to 1.5 eV too narrow. We have tested no fluoride, whose gap may be several eV too narrow.", "r²SCAN+U can choose the wrong magnetic order, or give one to a crystal that really has none."], "structure": {"cell": {"a": 7.486, "b": 10.544, "c": 7.804}, "sites": [["Ag", "4a", 0, 0, 0], ["Ag", "4c", 0.25, 0.25, 0.25], ["Co", "4d", 0.25, 0.25, 0.75], ["Sc", "4b", 0, 0, 0.5], ["F", "4e", 0, 0.25, 0.8369], ["F", "8h", 0, 0.0941, 0.271], ["F", "16j", 0.1982, 0.1186, 0.5646]], "relaxed_in": "r²SCAN+U (U = 2.3 eV on Co)", "starting_structure": "a calculated one from the Materials Cloud three-dimensional crystals database, as copied in the data set Massive Atomic Diversity"}, "values": {"energy_to_exchange_two_nearby_atoms_eV": null}, "ground_state": {"method": "r²SCAN+U", "program": "dft", "energy_above_hull_meV_per_atom": 19, "magnetic_order": "antiferromagnetic"}, "notes_on_the_results": {"notes": ["Its energy isn't settled. The crystal itself has a lower form, into which the defect lets it relax. With both atoms back on their own sites, the supercell of 88 atoms relaxes to 3 meV per atom under the crystal, or 0.25 eV in all. There F has moved furthest, by 0.38 Å, and to within 0.1 Å the space group is Pnma. It changes how the orbitals are filled over 5.1 Å away, so the supercell has left the crystal's state. In a supercell of 88 atoms that repeats every 10.8 Å, the calculation gave 0.19 eV for the exchange of Co–Sc (3.78 Å). The swap is set against the supercell relaxed without it, which lies 0.25 eV under the undistorted crystal. A lone swap's energy in this crystal may be very different, so nothing here counts as a value. A learned potential (PET-OMat) gave DFT its first guess."]}, "run_times": {"this_property": ["The learned potential PET-OMat, relaxations of a supercell with an antisite pair (88 atoms, 6 defect positions): 2.4 min on 16 vCPUs (AMD EPYC).", "r²SCAN+U relaxation in a fixed cell, 3 runs (88 atoms, 9 k-points, spin-polarised): from 4.7 min to 9.7 min (both of those: 6 steps) on 16 vCPUs (AMD EPYC), summing to 23 min.", "r²SCAN+U single point, 5 runs (88 atoms, spin-polarised): from 3.3 min to 5.0 min (both of those: 9 k-points) on 16 vCPUs (AMD EPYC), summing to 20 min.", "r²SCAN+U single point, 2 runs (22 atoms, spin-polarised): 42 s (4×4×4 k-mesh) and 47 s (36 k-points) on 4 vCPUs (Intel Xeon).", "Together these used 12 vCPU-hours.", "Its runs, timed or not, include those on the perfect crystal."]}}